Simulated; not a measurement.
{"formula": "C16H18NO3P", "space_group": "P-1", "property": "electric field gradients and quadrupole couplings", "method": {"name": "r²SCAN+rVV10", "program": "dft", "known_error": "In our tests on 74 crystals, 83 quadrupole couplings of various elements lay typically 10% from the measured ones, and within 25% four times in five, though small ones can be far off."}, "notes": ["The gradients are for atoms at rest. Vzz is the tensor's principal value of largest size. A coupling is the size of eQVzz/h, for the isotope's tabulated quadrupole moment Q (Stone, IAEA, INDC(NDS)-0833, 2021). A site's number counts its element's sites in the structure's order.", "Our tests had no ²H, and no ¹⁴N in a molecule. Where water or a CH₃, NH₃ or NH₄ group turns, a measured coupling is an average, and can be far smaller.", "The remaining notes are on the crystal's structure and ground state.", "In a crystal of molecules, the gap in r²SCAN+rVV10 was typically 35 to 45% narrower than by G₀W₀ in our tests."], "caution": "Some of these results are doubtful; see the notes after them.", "values": {"sites": {"C1": {"Vzz_1e21_V_per_m2": 2.58, "asymmetry": 0.19}, "C2": {"Vzz_1e21_V_per_m2": 0.83, "asymmetry": 0.17}, "C3": {"Vzz_1e21_V_per_m2": -3.7, "asymmetry": 0.88}, "C4": {"Vzz_1e21_V_per_m2": 2.36, "asymmetry": 0.4}, "C5": {"Vzz_1e21_V_per_m2": 2.0, "asymmetry": 0.4}, "C6": {"Vzz_1e21_V_per_m2": 2.55, "asymmetry": 0.36}, "C7": {"Vzz_1e21_V_per_m2": 2.59, "asymmetry": 0.19}, "C8": {"Vzz_1e21_V_per_m2": 2.81, "asymmetry": 0.42}, "C9": {"Vzz_1e21_V_per_m2": 2.5, "asymmetry": 0.23}, "C10": {"Vzz_1e21_V_per_m2": 3.99, "asymmetry": 0.87}, "C11": {"Vzz_1e21_V_per_m2": 2.65, "asymmetry": 0.18}, "C12": {"Vzz_1e21_V_per_m2": 0.84, "asymmetry": 0.23}, "C13": {"Vzz_1e21_V_per_m2": 2.44, "asymmetry": 0.41}, "C14": {"Vzz_1e21_V_per_m2": 2.88, "asymmetry": 0.12}, "C15": {"Vzz_1e21_V_per_m2": 2.6, "asymmetry": 0.22}, "C16": {"Vzz_1e21_V_per_m2": 0.84, "asymmetry": 0.28}, "H1": {"Vzz_1e21_V_per_m2": 2.87, "asymmetry": 0.07, "isotope": "2H", "quadrupole_coupling_size_MHz": 0.198, "highest_NQR_line_MHz": 0.152}, "H2": {"Vzz_1e21_V_per_m2": 2.76, "asymmetry": 0.03, "isotope": "2H", "quadrupole_coupling_size_MHz": 0.191, "highest_NQR_line_MHz": 0.144}, "H3": {"Vzz_1e21_V_per_m2": 2.77, "asymmetry": 0.05, "isotope": "2H", "quadrupole_coupling_size_MHz": 0.191, "highest_NQR_line_MHz": 0.146}, "H4": {"Vzz_1e21_V_per_m2": 2.77, "asymmetry": 0.04, "isotope": "2H", "quadrupole_coupling_size_MHz": 0.191, "highest_NQR_line_MHz": 0.145}, "H5": {"Vzz_1e21_V_per_m2": 2.97, "asymmetry": 0.21, "isotope": "2H", "quadrupole_coupling_size_MHz": 0.205, "highest_NQR_line_MHz": 0.165}, "H6": {"Vzz_1e21_V_per_m2": 2.67, "asymmetry": 0.06, "isotope": "2H", "quadrupole_coupling_size_MHz": 0.185, "highest_NQR_line_MHz": 0.141}, "H7": {"Vzz_1e21_V_per_m2": 2.87, "asymmetry": 0.08, "isotope": "2H", "quadrupole_coupling_size_MHz": 0.198, "highest_NQR_line_MHz": 0.152}, "H8": {"Vzz_1e21_V_per_m2": 2.91, "asymmetry": 0.07, "isotope": "2H", "quadrupole_coupling_size_MHz": 0.201, "highest_NQR_line_MHz": 0.154}, "H9": {"Vzz_1e21_V_per_m2": 2.69, "asymmetry": 0.07, "isotope": "2H", "quadrupole_coupling_size_MHz": 0.186, "highest_NQR_line_MHz": 0.143}, "H10": {"Vzz_1e21_V_per_m2": 2.81, "asymmetry": 0.04, "isotope": "2H", "quadrupole_coupling_size_MHz": 0.194, "highest_NQR_line_MHz": 0.148}, "H11": {"Vzz_1e21_V_per_m2": 2.73, "asymmetry": 0.03, "isotope": "2H", "quadrupole_coupling_size_MHz": 0.188, "highest_NQR_line_MHz": 0.143}, "H12": {"Vzz_1e21_V_per_m2": 2.79, "asymmetry": 0.03, "isotope": "2H", "quadrupole_coupling_size_MHz": 0.193, "highest_NQR_line_MHz": 0.146}, "H13": {"Vzz_1e21_V_per_m2": 2.89, "asymmetry": 0.08, "isotope": "2H", "quadrupole_coupling_size_MHz": 0.2, "highest_NQR_line_MHz": 0.154}, "H14": {"Vzz_1e21_V_per_m2": 2.9, "asymmetry": 0.07, "isotope": "2H", "quadrupole_coupling_size_MHz": 0.201, "highest_NQR_line_MHz": 0.154}, "H15": {"Vzz_1e21_V_per_m2": 2.82, "asymmetry": 0.04, "isotope": "2H", "quadrupole_coupling_size_MHz": 0.195, "highest_NQR_line_MHz": 0.148}, "H16": {"Vzz_1e21_V_per_m2": 2.79, "asymmetry": 0.03, "isotope": "2H", "quadrupole_coupling_size_MHz": 0.193, "highest_NQR_line_MHz": 0.146}, "H17": {"Vzz_1e21_V_per_m2": 2.76, "asymmetry": 0.02, "isotope": "2H", "quadrupole_coupling_size_MHz": 0.19, "highest_NQR_line_MHz": 0.144}, "H18": {"Vzz_1e21_V_per_m2": 2.88, "asymmetry": 0.06, "isotope": "2H", "quadrupole_coupling_size_MHz": 0.199, "highest_NQR_line_MHz": 0.152}, "P": {"Vzz_1e21_V_per_m2": -5.67, "asymmetry": 0.61}, "O1": {"Vzz_1e21_V_per_m2": 16.0, "asymmetry": 0.7, "isotope": "17O", "quadrupole_coupling_size_MHz": 9.9, "highest_NQR_line_MHz": 2.75}, "O2": {"Vzz_1e21_V_per_m2": 15.7, "asymmetry": 0.4, "isotope": "17O", "quadrupole_coupling_size_MHz": 9.72, "highest_NQR_line_MHz": 2.83}, "O3": {"Vzz_1e21_V_per_m2": 7.63, "asymmetry": 0.12, "isotope": "17O", "quadrupole_coupling_size_MHz": 4.72, "highest_NQR_line_MHz": 1.41}, "N": {"Vzz_1e21_V_per_m2": -9.36, "asymmetry": 0.31, "Vzz_axis": "at 76° to the line to its nearest atom, an H", "isotope": "14N", "quadrupole_coupling_size_MHz": 4.63, "highest_NQR_line_MHz": 3.83}}}, "structure": {"cell": {"a": 8.013, "b": 8.092, "c": 11.131, "alpha": 85.79, "beta": 88.2, "gamma": 77.58}, "sites": [["C", "2i", 0.0096, 0.2925, 0.4782], ["C", "2i", 0.0266, 0.5631, 0.8551], ["C", "2i", 0.0429, 0.0751, 0.3411], ["C", "2i", 0.1182, 0.1747, 0.4108], ["C", "2i", 0.1332, 0.9112, 0.6619], ["C", "2i", 0.1638, 0.4127, 0.1399], ["C", "2i", 0.167, 0.6863, 0.5262], ["C", "2i", 0.2056, 0.0313, 0.7315], ["C", "2i", 0.2377, 0.7876, 0.5963], ["C", "2i", 0.2444, 0.531, 0.1846], ["C", "2i", 0.2676, 0.272, 0.0909], ["C", "2i", 0.3081, 0.1531, 0.4126], ["C", "2i", 0.4212, 0.5136, 0.1858], ["C", "2i", 0.4442, 0.2521, 0.0872], ["C", "2i", 0.4801, 0.6285, 0.8653], ["C", "2i", 0.498, 0.3566, 0.763], ["H", "2i", 0.0651, 0.3691, 0.5349], ["H", "2i", 0.0724, 0.5762, 0.762], ["H", "2i", 0.0671, 0.6575, 0.906], ["H", "2i", 0.0898, 0.4374, 0.8922], ["H", "2i", 0.1407, 0.001, 0.9165], ["H", "2i", 0.2099, 0.1466, 0.6743], ["H", "2i", 0.2089, 0.1779, 0.0548], ["H", "2i", 0.2484, 0.5923, 0.4735], ["H", "2i", 0.3367, 0.9745, 0.7574], ["H", "2i", 0.3441, 0.2322, 0.4786], ["H", "2i", 0.3577, 0.189, 0.3241], ["H", "2i", 0.3703, 0.021, 0.4353], ["H", "2i", 0.3751, 0.7724, 0.6009], ["H", "2i", 0.3423, 0.6438, 0.8691], ["H", "2i", 0.363, 0.409, 0.7461], ["H", "2i", 0.4388, 0.687, 0.3208], ["H", "2i", 0.493, 0.7554, 0.1741], ["H", "2i", 0.4763, 0.8553, 0.9542], ["P", "2i", 0.1007, 0.8565, 0.1712], ["O", "2i", 0.1396, 0.6709, 0.2357], ["O", "2i", 0.155, 0.9566, 0.2771], ["O", "2i", 0.1956, 0.8712, 0.0569], ["N", "2i", 0.1053, 0.0793, 0.8407]], "relaxed_in": "r²SCAN+rVV10", "starting_structure": "a measured one from the Crystallography Open Database"}, "ground_state": {"method": "r²SCAN+rVV10", "program": "dft", "energy_above_hull_meV_per_atom": 158, "magnetic_order": "none"}, "notes_on_the_results": {"notes": ["By Löwdin's projections, N's p orbital along the axis of Vzz holds 1.76 electrons, and the two across it 1.28 each on average. These counts move charge from anions to cations, so they compare only between sites with like neighbours, and to about 0.03 electron. In our tests such counts followed large changes of a gradient, but not always those of about 10%.", "Where the asymmetry is near 1, Vzz's sign and axis say little."]}, "run_times": {"this_property": ["r²SCAN+rVV10 single point with electric field gradients (78 atoms, 60 k-points): 36 s on 16 vCPUs (AMD EPYC).", "r²SCAN+rVV10 single point (78 atoms, 60 k-points): 42 s on 16 vCPUs (AMD EPYC).", "Together these used 21 vCPU-minutes."]}}